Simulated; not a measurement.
{"material": "amorphous SiO₂/largely crystalline HfO₂ with an oxide layer of 50% Ga and 50% Lu", "family": "dipole layers between amorphous silica and largely crystalline hafnia", "design": {"dopant": "Ga", "codopant": "Lu", "share": 50}, "added_cations_1e14_per_cm2": {"Ga": 3.63, "Lu": 3.63}, "method": "Learned potentials made this structure. NEP89 quenched the two films, and PET-MAD relaxed them, and then, with every mass set to 25 u, melted the middle of the stack at 5000 K, held it at 3200 K for 4.5 ps, cooled it to 1400 K in 9 ps and then to 100 K, and relaxed it. r²SCAN at 500 eV (PAW, Γ point, dipole correction) then relaxed it for up to 12 steps, towards 0.12 eV/Å. Atoms tagged 0 stayed where the potentials put them, and those tagged 2 moved as one body. The undoped stacks' and crystalline oxides' values were calculated beforehand in the DFT code, with the same PAW files. A threshold shift is the vacuum step of a blank, which is the same stack with a layer of HfO₂, less this stack's.", "check_against_measurements": "This method missed its check: for six elements, differences between mean shifts were 0.32 V off, where 0.25 was allowed and predicting no change gives 0.44. That supports a large change's direction, and not its size. The other quantities are unchecked. No measured shift was compared for Ga. No measured shift was compared for Lu.", "limits": "There is no silicon channel, gate metal or fixed charge, and the layer was put at the interface by hand. The potentials have no explicit long-range electrostatics. PET-MAD's energies favour large dipoles more than r²SCAN's do, so it probably exaggerates differences between layers. The slab's free faces can set its gap. The melt's height is fixed by an assumed volume for each oxide, which the added thickness mostly repeats.", "note": "This is one small glass. Its step scatters from glass to glass by 0.6 to 1.2 V, depending on the layer, so only the mean of many is a prediction. A state's shares are as the DFT code divides it among the atoms, and another division would give other shares.", "zero_of_the_shifts": "The blank only adds HfO₂ to HfO₂, which should shift nothing, yet its vacuum step lies 0.26 ± 0.05 V from that of the stack with no layer, for an unknown cause. So the zero of these shifts is unsure by about that much, and those from the blank were mostly more negative than the measured ones.", "threshold_shift_of_all_cells_V": {"mean": 0.022, "standard_error": 0.071, "cells": 127, "mean_from_the_stack_with_no_layer": 0.288}, "r2SCAN": {"vacuum_step_hafnia_less_silica_eV": -0.412, "slab_gap_eV": 3.426, "highest_filled_state_shares": {"O": 0.95, "Si": 0.0, "Hf": 0.05, "Ga": 0.0, "Lu": 0.0}, "lowest_empty_state_shares": {"O": 0.61, "Si": 0.06, "Hf": 0.04, "Ga": 0.23, "Lu": 0.06}, "threshold_shift_V": -0.818, "largest_force_left_eV_per_angstrom": 0.081, "dopants": {"Ga": {"effective_coordination_number": 3.67, "oxygen_bond_angstrom": 1.84, "share_of_its_oxygens_on_Si": 0.31, "share_of_its_oxygens_on_Hf": 0.62}, "Lu": {"effective_coordination_number": 4.25, "oxygen_bond_angstrom": 2.153, "share_of_its_oxygens_on_Si": 0.5, "share_of_its_oxygens_on_Hf": 0.44}}, "Si_O_Si_bridges": 43, "oxygens_on_one_Si": 10, "O_O_bonds": 0}, "structure_from_the_learned_potentials": {"cell_angstrom": [10.5, 10.5, 29.0], "elements": "O Si O O Si Si O O O O O Si O Si O Si O O Si O O O O Si Si O Si O Si O Si O O O Si Si O O Si O O O Si O Si O Si Si Si O O O Si Si O O O Si O O O O O O O Si O O O O O O O O O Hf Hf O O O O O O O O Hf O O O O O O O Hf O O O O O O Hf Hf O O O O Hf O Hf Hf O O O Hf Hf O O O O Hf O O O Hf O Hf O O O Hf Hf Hf O Hf O Hf O Hf Hf Hf Hf O O Hf O O O Ga Lu O Ga Lu Ga O O Ga O O O O Lu O Lu O", "tags": "10000011001001100010110110111100101010111001000100110000111000100000101021221112222212211222121221111221111112211112122111212222222222111122111111111111111111111111", "positions_angstrom": [[8.378, 9.422, 9.727], [5.124, 1.172, 6.298], [5.323, 3.706, 8.636], [8.865, 1.651, 6.001], [7.66, 2.62, 6.52], [10.136, 1.412, 6.972], [6.15, 3.153, 13.17], [3.659, 0.501, 10.49], [8.237, 4.099, 6.268], [4.528, 6.225, 8.642], [10.039, 8.624, 12.336], [8.641, 9.618, 8.128], [7.549, 8.554, 5.277], [3.562, 1.048, 11.996], [4.0, 6.443, 15.12], [0.167, 6.698, 8.663], [8.772, 8.165, 7.426], [3.753, 8.69, 9.104], [2.843, 9.961, 9.49], [9.89, 0.076, 7.85], [9.386, 3.4, 10.677], [5.751, 1.067, 15.754], [0.75, 8.021, 7.866], [9.708, 7.233, 11.629], [6.074, 8.139, 13.008], [2.434, 0.303, 8.162], [7.392, 8.457, 10.613], [8.155, 7.159, 11.184], [2.384, 3.701, 10.978], [3.442, 4.432, 10.082], [5.025, 7.752, 8.687], [9.002, 6.321, 5.458], [6.091, 2.052, 10.438], [10.246, 2.674, 8.0], [9.322, 2.096, 11.711], [6.013, 2.256, 8.833], [5.128, 6.994, 12.258], [3.163, 4.462, 7.239], [10.38, 2.578, 9.62], [3.08, 2.648, 12.024], [6.7, 9.178, 11.895], [3.552, 1.296, 5.918], [1.809, 5.321, 6.937], [4.806, 8.845, 13.88], [9.44, 5.14, 6.486], [1.423, 5.681, 8.49], [2.34, 0.419, 6.552], [1.028, 5.553, 13.142], [8.935, 7.883, 5.818], [7.305, 10.165, 7.404], [1.587, 9.499, 10.328], [10.426, 1.898, 12.856], [4.047, 4.688, 8.631], [1.264, 8.144, 6.317], [5.156, 1.198, 7.936], [0.493, 4.634, 6.216], [6.247, 7.919, 9.664], [6.327, 1.992, 12.042], [9.997, 1.148, 10.45], [9.471, 5.82, 7.964], [0.996, 1.225, 6.147], [10.416, 8.448, 5.414], [10.061, 6.026, 12.67], [2.024, 6.709, 6.07], [6.22, 2.295, 5.808], [6.49, 9.203, 6.356], [7.465, 2.416, 8.124], [5.609, 8.139, 7.211], [10.482, 7.001, 10.212], [2.268, 9.375, 6.03], [1.667, 4.805, 11.863], [5.518, 10.246, 5.621], [4.383, 5.015, 23.673], [2.5, 0.118, 18.574], [6.868, 10.264, 21.906], [8.342, 3.265, 23.292], [9.484, 6.833, 19.5], [6.285, 8.364, 16.274], [7.726, 3.112, 18.062], [1.618, 3.261, 21.907], [4.385, 8.513, 23.67], [6.865, 3.266, 21.91], [9.59, 3.273, 21.705], [4.386, 1.514, 23.67], [0.278, 8.516, 20.014], [5.753, 5.015, 22.2], [4.343, 10.266, 21.713], [7.738, 10.311, 18.056], [2.55, 2.887, 18.224], [1.618, 6.761, 21.909], [1.943, 1.509, 23.72], [9.638, 1.517, 23.659], [8.067, 1.49, 19.843], [0.504, 5.012, 22.192], [8.241, 8.498, 19.874], [7.197, 8.516, 23.721], [1.942, 5.009, 23.722], [0.147, 1.495, 19.964], [10.489, 3.298, 18.073], [5.391, 1.287, 19.919], [1.809, 6.631, 15.81], [0.507, 8.51, 22.19], [4.339, 6.767, 21.714], [5.536, 8.511, 20.023], [8.3, 7.205, 17.773], [2.894, 5.281, 19.742], [6.533, 1.48, 18.308], [5.322, 3.358, 17.601], [6.81, 8.55, 18.353], [0.508, 1.511, 22.189], [7.198, 1.514, 23.72], [2.437, 0.429, 12.975], [5.706, 5.174, 20.014], [9.245, 10.307, 19.613], [1.084, 1.509, 17.923], [1.943, 8.513, 23.72], [5.351, 6.646, 17.941], [6.867, 6.764, 21.91], [1.62, 10.262, 21.904], [1.484, 4.713, 18.578], [0.763, 6.717, 18.074], [3.061, 8.301, 19.474], [9.636, 5.017, 23.666], [9.184, 3.229, 19.607], [9.638, 8.513, 23.661], [8.344, 6.763, 23.294], [4.338, 3.27, 21.715], [9.59, 6.766, 21.705], [7.196, 5.014, 23.723], [3.088, 3.26, 23.299], [8.344, 10.263, 23.29], [5.755, 1.514, 22.198], [9.594, 10.265, 21.705], [3.09, 10.261, 23.296], [0.006, 10.163, 17.981], [6.66, 4.854, 18.208], [2.501, 8.397, 16.516], [4.268, 6.603, 19.695], [3.09, 6.76, 23.299], [5.756, 8.515, 22.198], [4.135, 10.135, 19.641], [8.286, 5.13, 19.44], [0.155, 5.028, 20.089], [1.484, 8.748, 18.308], [1.41, 2.884, 9.986], [2.578, 5.08, 16.86], [7.887, 1.54, 12.163], [3.798, 7.168, 13.438], [4.697, 9.732, 15.876], [1.233, 1.532, 15.985], [3.653, 3.503, 16.889], [8.394, 7.002, 15.595], [5.533, 6.65, 16.038], [1.987, 6.875, 13.546], [10.439, 6.901, 15.457], [5.318, 2.348, 14.582], [3.674, 2.956, 15.1], [5.205, 10.085, 17.948], [5.086, 1.02, 12.622], [1.149, 4.579, 14.409], [0.614, 10.269, 11.891], [7.189, 7.516, 13.958], [1.63, 2.462, 14.238], [6.928, 5.457, 16.178]]}, "structure_after_r2SCAN": {"cell_angstrom": [10.5, 10.5, 29.0], "elements": "O Si O O Si Si O O O O O Si O Si O Si O O Si O O O O Si Si O Si O Si O Si O O O Si Si O O Si O O O Si O Si O Si Si Si O O O Si Si O O O Si O O O O O O O Si O O O O O O O O O Hf Hf O O O O O O O O Hf O O O O O O O Hf O O O O O O Hf Hf O O O O Hf O Hf Hf O O O Hf Hf O O O O Hf O O O Hf O Hf O O O Hf Hf Hf O Hf O Hf O Hf Hf Hf Hf O O Hf O O O Ga Lu O Ga Lu Ga O O Ga O O O O Lu O Lu O", "tags": "10000011001001100010110110111100101010111001000100110000111000100000101021221112222212211222121221111221111112211112122111212222222222111122111111111111111111111111", "positions_angstrom": [[8.379, 9.432, 9.727], [5.124, 1.172, 6.298], [5.323, 3.706, 8.636], [8.865, 1.651, 6.001], [7.66, 2.62, 6.52], [10.136, 1.412, 6.972], [6.131, 3.101, 13.208], [3.665, 0.471, 10.48], [8.237, 4.099, 6.268], [4.528, 6.225, 8.642], [9.986, 8.574, 12.324], [8.641, 9.618, 8.128], [7.549, 8.554, 5.277], [3.563, 1.013, 11.984], [3.853, 6.32, 14.988], [0.167, 6.698, 8.663], [8.772, 8.165, 7.426], [3.753, 8.69, 9.104], [2.832, 9.951, 9.487], [9.89, 0.076, 7.85], [9.405, 3.379, 10.671], [5.67, 0.955, 15.754], [0.75, 8.021, 7.866], [9.663, 7.19, 11.602], [5.973, 8.073, 12.911], [2.434, 0.303, 8.162], [7.386, 8.463, 10.597], [8.126, 7.136, 11.121], [2.377, 3.639, 10.945], [3.415, 4.421, 10.066], [5.025, 7.752, 8.687], [9.002, 6.321, 5.458], [6.08, 2.056, 10.441], [10.246, 2.674, 8.0], [9.298, 2.064, 11.682], [6.013, 2.256, 8.833], [5.029, 6.959, 12.122], [3.163, 4.462, 7.239], [10.384, 2.544, 9.617], [3.107, 2.614, 11.987], [6.659, 9.157, 11.87], [3.552, 1.296, 5.918], [1.809, 5.321, 6.937], [4.692, 8.761, 13.771], [9.44, 5.14, 6.486], [1.423, 5.681, 8.49], [2.34, 0.419, 6.552], [0.947, 5.484, 13.063], [8.935, 7.883, 5.818], [7.305, 10.165, 7.404], [1.564, 9.504, 10.32], [10.404, 1.833, 12.817], [4.047, 4.688, 8.631], [1.264, 8.144, 6.317], [5.156, 1.198, 7.936], [0.493, 4.634, 6.216], [6.251, 7.939, 9.638], [6.3, 1.968, 12.053], [9.964, 1.117, 10.422], [9.471, 5.82, 7.964], [0.996, 1.225, 6.147], [10.416, 8.448, 5.414], [9.975, 5.934, 12.584], [2.024, 6.709, 6.07], [6.22, 2.295, 5.808], [6.49, 9.203, 6.356], [7.465, 2.416, 8.124], [5.609, 8.139, 7.211], [10.481, 7.002, 10.204], [2.268, 9.375, 6.03], [1.573, 4.701, 11.799], [5.518, 10.246, 5.621], [4.194, 4.858, 23.551], [2.338, -0.014, 18.47], [6.678, 10.107, 21.783], [8.153, 3.108, 23.17], [9.319, 6.671, 19.385], [6.136, 8.215, 16.151], [7.572, 2.977, 17.953], [1.428, 3.104, 21.784], [4.196, 8.356, 23.548], [6.675, 3.109, 21.788], [9.401, 3.116, 21.583], [4.196, 1.357, 23.548], [0.103, 8.367, 19.873], [5.563, 4.858, 22.078], [4.154, 10.11, 21.591], [7.58, 10.14, 17.935], [2.39, 2.755, 18.126], [1.428, 6.604, 21.787], [1.754, 1.352, 23.598], [9.448, 1.36, 23.536], [7.904, 1.332, 19.709], [0.315, 4.855, 22.07], [8.068, 8.336, 19.75], [7.008, 8.359, 23.599], [1.753, 4.852, 23.6], [-0.023, 1.339, 19.835], [10.33, 3.153, 17.956], [5.224, 1.126, 19.781], [1.659, 6.506, 15.72], [0.318, 8.354, 22.067], [4.15, 6.61, 21.592], [5.361, 8.351, 19.91], [8.12, 7.003, 17.666], [2.703, 5.143, 19.653], [6.389, 1.326, 18.183], [5.186, 3.228, 17.484], [6.643, 8.39, 18.254], [0.318, 1.354, 22.067], [7.009, 1.357, 23.598], [2.431, 0.406, 12.962], [5.518, 5.025, 19.881], [9.08, 10.15, 19.485], [0.926, 1.371, 17.82], [1.754, 8.356, 23.598], [5.184, 6.513, 17.828], [6.677, 6.607, 21.788], [1.431, 10.105, 21.782], [1.32, 4.578, 18.468], [0.625, 6.573, 17.916], [2.892, 8.153, 19.335], [9.447, 4.86, 23.544], [9.017, 3.079, 19.487], [9.448, 8.356, 23.539], [8.154, 6.606, 23.171], [4.148, 3.113, 21.593], [9.401, 6.608, 21.582], [7.006, 4.857, 23.601], [2.899, 3.103, 23.177], [8.155, 10.106, 23.168], [5.566, 1.357, 22.076], [9.404, 10.108, 21.582], [2.901, 10.104, 23.174], [-0.153, 10.029, 17.847], [6.508, 4.725, 18.111], [2.351, 8.288, 16.388], [4.083, 6.452, 19.583], [2.9, 6.604, 23.177], [5.566, 8.358, 22.076], [3.973, 9.98, 19.53], [8.11, 4.977, 19.362], [-0.02, 4.885, 19.958], [1.328, 8.617, 18.189], [1.431, 2.784, 9.958], [2.462, 4.97, 16.772], [7.866, 1.524, 12.148], [3.702, 7.07, 13.325], [4.553, 9.612, 15.786], [1.12, 1.412, 15.874], [3.511, 3.397, 16.83], [8.234, 6.84, 15.493], [5.361, 6.509, 15.946], [1.879, 6.823, 13.412], [10.296, 6.773, 15.31], [5.309, 2.312, 14.64], [3.606, 2.833, 15.046], [5.045, 9.901, 17.841], [5.082, 0.967, 12.609], [1.093, 4.522, 14.338], [0.585, 10.227, 11.914], [7.085, 7.414, 13.832], [1.595, 2.39, 14.186], [6.738, 5.296, 16.039]]}, "run_times": ["melt and quench of 2 cells with the learned potential PET-MAD, 64 runs (164 atoms): 2,019 to 6,539 s each on 4 vCPUs (AMD EPYC, Intel Xeon).", "r²SCAN relaxation, 128 runs (164 atoms): 152 to 1,283 s each on 16 vCPUs (AMD EPYC, Intel Xeon).", "HSE06 single point, 3 runs (164 atoms): 629 to 732 s each on 16 vCPUs (AMD EPYC)."]}